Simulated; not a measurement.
{"formula": "ZnGa2Te2S2", "space_group": "P1", "property": "Seebeck coefficient against doping and temperature", "of": {"carriers": "electrons"}, "method": {"name": "Boltzmann equation at a constant relaxation time, on r²SCAN's bands with spin–orbit coupling and without rVV10", "program": "The DFT code and BoltzTraP2 26.3.1", "known_error": "In our only tests with gaps over 1 eV in r²SCAN, on three oxides and TiCoSb, whose gaps reach 2.2 eV, it fell short of all 14 measured coefficients, typically by a third."}, "notes": ["BoltzTraP2 interpolated the bands from 663 k-points that symmetry leaves distinct, and misses further points near the edges by about 2 meV.", "Each mass is that of one parabolic band with as many electrons and the same conductivity or Seebeck coefficient.", "The values without an axis are for grains of all orientations side by side. In so low a symmetry the axes are the conductivity's principal ones, which are found anew at each doping and temperature.", "While one sign of carrier conducts, the coefficient depends on how the relaxation time changes with energy, and not on its length. The second set of values has scattering in proportion to the density of states, which in doped crystals missed measurements by more, nearly always falling short, and sometimes had the wrong sign.", "Doping only moves the Fermi level in the static crystal's bands, which is crude at 10²¹ per cm³. Phonon drag and polarons are left out, and whether the crystal can be so doped or so heated isn't calculated.", "The remaining notes are on the crystal's structure and ground state.", "The gap in r²SCAN+rVV10 is typically 20 to 30% too narrow, by our tests."], "caution": "Some of these results are doubtful; see the notes after them.", "values": {"net_doping_per_cm3": [1e+18, 1e+19, 1e+20, 1e+21], "seebeck_coefficient_microvolt_per_K": {"300 K": [-394, -213, -98, -41], "600 K": [-536, -343, -182, -77], "900 K": [-624, -428, -246, -109]}, "seebeck_coefficient_with_scattering_by_density_of_states_microvolt_per_K": {"300 K": [-298, -129, -20, 1], "600 K": [-418, -226, -72, -4], "900 K": [-497, -302, -126, -17]}, "seebeck_coefficient_by_axis_microvolt_per_K": {"best conducting": {"300 K": [-399, -219, -106, -40], "600 K": [-546, -353, -190, -75], "900 K": [-631, -434, -250, -104]}, "second": {"300 K": [-389, -207, -87, -45], "600 K": [-520, -328, -170, -86], "900 K": [-615, -419, -242, -118]}, "third": {"300 K": [-391, -212, -96, -37], "600 K": [-535, -342, -178, -73], "900 K": [-621, -425, -241, -106]}}, "conductivity_over_relaxation_time_1e18_per_ohm_m_s": {"300 K": [0.11, 1.1, 8.9, 57], "600 K": [0.09, 0.88, 7.9, 53], "900 K": [0.072, 0.72, 6.7, 48]}, "conductivity_over_relaxation_time_by_axis_1e18_per_ohm_m_s": {"best conducting": {"300 K": [0.15, 1.4, 13, 92], "600 K": [0.13, 1.3, 12, 84], "900 K": [0.11, 1.1, 10, 75]}, "second": {"300 K": [0.11, 1.0, 8.0, 46], "600 K": [0.082, 0.8, 6.7, 44], "900 K": [0.062, 0.61, 5.6, 40]}, "third": {"300 K": [0.071, 0.68, 5.8, 33], "600 K": [0.058, 0.57, 5.1, 31], "900 K": [0.047, 0.46, 4.2, 28]}}, "undoped_seebeck_coefficient_microvolt_per_K": {"900 K": -523}, "undoped_seebeck_coefficient_with_scattering_by_density_of_states_microvolt_per_K": {"900 K": -865}, "undoped_seebeck_coefficient_by_axis_microvolt_per_K": {"best conducting": {"900 K": -307}, "second": {"900 K": -732}, "third": {"900 K": -924}}, "undoped_conductivity_over_relaxation_time_1e18_per_ohm_m_s": {"900 K": 8.4e-05}, "undoped_conductivity_over_relaxation_time_by_axis_1e18_per_ohm_m_s": {"best conducting": {"900 K": 0.00014}, "second": {"900 K": 6.4e-05}, "third": {"900 K": 4.4e-05}}, "undoped_carriers_of_each_sign_per_cm3": {"900 K": 840000000000000.0}, "fermi_level_above_the_conduction_band_bottom_eV": {"300 K": [-0.04, 0.03, 0.14, 0.36], "600 K": [-0.17, -0.04, 0.1, 0.34], "900 K": [-0.33, -0.15, 0.05, 0.31]}, "conductivity_mass_in_electron_masses": {"300 K": [0.26, 0.27, 0.32, 0.5], "600 K": [0.31, 0.32, 0.36, 0.53], "900 K": [0.39, 0.39, 0.42, 0.59]}, "seebeck_mass_in_electron_masses": {"300 K": [0.46, 0.5, 0.76, 1.4], "600 K": [0.69, 0.72, 0.88, 1.3], "900 K": [0.92, 0.93, 1.0, 1.3]}, "highest_power_factor_over_relaxation_time_1e10_W_per_m_K2_s": {"300 K": 9.9, "600 K": 34, "900 K": 59}, "doping_at_that_power_factor_per_cm3": {"300 K": 3e+20, "600 K": 5e+20, "900 K": 6e+20}, "seebeck_coefficient_at_that_power_factor_microvolt_per_K": {"300 K": -66, "600 K": -102, "900 K": -134}, "with_a_coefficient_of_at_least_100_microvolt_per_K": {"highest_power_factor_over_relaxation_time_1e10_W_per_m_K2_s": {"300 K": 8.4}, "doping_at_that_power_factor_per_cm3": {"300 K": 9e+19}, "seebeck_coefficient_at_that_power_factor_microvolt_per_K": {"300 K": -100}}, "gap_of_these_bands_eV": 1.86}, "structure": {"cell": {"a": 5.531, "b": 5.727, "c": 6.741, "alpha": 113.03, "beta": 113.61, "gamma": 90.2}, "sites": [["Zn", "1a", 0, 0, 0], ["Ga", "1a", 0.2795, 0.7742, 0.4919], ["Ga", "1a", 0.4944, 0.5486, 0.9857], ["Te", "1a", 0.092, 0.1563, 0.7146], ["Te", "1a", 0.864, 0.3994, 0.2704], ["S", "1a", 0.3802, 0.8897, 0.2371], ["S", "1a", 0.6279, 0.6567, 0.7453]], "relaxed_in": "r²SCAN+rVV10", "starting_structure": "a calculated one from the Open Quantum Materials Database"}, "ground_state": {"method": "r²SCAN+rVV10", "program": "dft", "energy_above_hull_meV_per_atom": 38, "magnetic_order": "none"}, "notes_on_the_results": {"notes": ["The bands have a gap of 1.86 eV, against a gap of 1.95 eV without spin–orbit coupling.", "Within 0.3 eV of their bottom, the conduction bands have minima at Γ (one valley), at the zone-boundary point k = (0.5, −0.5, 0) (one valley, 0.02 eV higher), at the zone-boundary point k = (0.5, 0.5, −0.5) (one valley, 0.08 eV higher), at the zone-boundary point k = (0, 0, 0.5) (one valley, 0.15 eV higher) and further off at other points. Here k is in the reciprocal axes of the conventional cell. Valleys with a barrier of under 15 meV between them count as one.", "The undoped values hang on the gap, and the coefficient above all on the assumption that electrons and holes have the same relaxation time. At 900 K they hold only for a perfect crystal, since a real one's defects can outnumber so few carriers. At 900 K the coefficient can be tens of μV/K off, since the sums count no state over 18 kT from the Fermi level. At 300 and 600 K the gap is too wide for the sums to give them.", "The highest power factor is sought among the dopings of 10¹⁷ to 10²¹ per cm³ that give the coefficient the carriers' own sign, and leave the Fermi level within 0.5 eV of the gap. At 300 K its coefficient is under 100 μV/K in size, so the carriers' own conduction of heat would leave a poor thermoelectric."]}, "run_times": {"this_property": ["r²SCAN single point, 2 runs (7 atoms): 13 s (4×4×4 k-mesh) and 35 s (240 k-points) on 4 vCPUs (AMD EPYC).", "r²SCAN single point with band energies (7 atoms, 4×4×4 k-mesh, bands at 202 k-points): 20 s on 16 vCPUs (AMD EPYC).", "r²SCAN single point with band energies, 3 runs (7 atoms, 4×4×4 k-mesh): from 14 s (bands at 15 k-points) to 18 s (bands at 44 k-points) on 4 vCPUs (AMD EPYC), summing to 48 s.", "r²SCAN+SOC single point with band energies, 3 runs (7 atoms, 4×4×4 k-mesh): from 27 s (bands at 122 k-points) to 46 s (bands at 269 k-points) on 16 vCPUs (AMD EPYC), summing to 1.9 min.", "BoltzTraP2, band interpolation and Boltzmann transport (7 atoms, 14 bands, 663 irreducible k-points): 16 s on 4 vCPUs (AMD EPYC).", "BoltzTraP2, band interpolation and search for valleys (7 atoms, 14 bands, 663 irreducible k-points): 10 s on 4 vCPUs (AMD EPYC).", "Together these used 44 vCPU-minutes."]}}